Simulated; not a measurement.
{"formula": "Li2MnGe3O8", "space_group": "R-3m", "property": "effective masses", "method": {"name": "r²SCAN+U without spin–orbit coupling or phonons, as the bare bands' conductivity masses, averaged over each edge's carriers at 300 K", "program": "The DFT code and BoltzTraP2 26.3.1"}, "notes": ["A carrier's mass is the harmonic mean over directions.", "The distance to the next band is the least at one k-point, among the states within 0.1 eV of the edge.", "The moments are held in their order, which a real crystal may have lost at 300 K. Another order, even of nearly the same energy, can halve or double a heavy mass.", "Values are capped at 50 mₑ. A heavier mass is only rough, and the interpolation's noise can make it far too light.", "These masses can depend strongly on the U, and with the same U two codes differed by a quarter in one of our tests. Real carriers in such a crystal may hop as small polarons, which are left out.", "The remaining notes are on the crystal's structure and ground state.", "In our tests on oxides of divalent Mn or Ni, the gap in r²SCAN with a U was mostly too narrow, by up to 1.8 eV.", "r²SCAN+U can choose the wrong magnetic order, or give one to a crystal that really has none."], "caution": "Some of these results are doubtful; see the notes after them.", "values": {"electron_mass_mₑ": 0.41, "electron_masses_by_direction_mₑ": {"in the ab plane": 0.38, "along c": 0.49}, "electron_density_of_states_mass_mₑ": 0.4, "effective_density_of_conduction_states_at_300_K_per_cm3": 6.4e+18, "distance_to_the_next_conduction_band_of_its_spin_eV": 1.17, "hole_mass_mₑ": 25, "hole_masses_by_direction_mₑ": {"in the ab plane": 17, "along c": "over 50"}, "hole_density_of_states_mass_mₑ": 23, "effective_density_of_valence_states_at_300_K_per_cm3": 2.7e+21, "distance_to_the_next_valence_band_of_its_spin_eV": 0.0}, "structure": {"cell": {"a": 5.737, "c": 15.287}, "sites": [["Li", "6c", 0, 0, 0.3877], ["Mn", "3a", 0, 0, 0], ["Ge", "9d", 0.5, 0, 0.5], ["O", "6c", 0, 0, 0.2361], ["O", "18h", 0.1534, 0.8466, 0.1]], "relaxed_in": "r²SCAN+U (U = 1.7 eV on Mn)", "starting_structure": "a calculated one, made by putting other elements into a structure from the Materials Project or the Crystallography Open Database and relaxing it with the learned potential PET-OMat"}, "ground_state": {"method": "r²SCAN+U", "program": "dft", "energy_above_hull_meV_per_atom": 38, "magnetic_order": "antiferromagnetic"}, "notes_on_the_results": {"notes": ["Holes: 17.0 mₑ in the ab plane and 610 along c, with a harmonic mean of 25.2. Their density-of-states mass, with all bands and valleys, is 22.5 mₑ. At the edge's own wavevector, the next band of its spin lies 0.17 eV lower. Among the states within 0.1 eV of the edge, that vertical distance falls to zero.", "The magnetic cell is twice as large as the crystal's primitive cell. That folds the bands, so the next band can be the same one, brought from another wavevector.", "The remaining notes are on the crystal's structure and ground state.", "The crystal lies 38 meV per atom above another structure of this formula, one built by analogy with a form of Li₂CoGe₃O₈, in space group P2_13."], "on_the_method": {"known_error": "We have no test on magnets or on bands as narrow as its holes', whose masses depend strongly on the functional and the U, and whose real carriers often hop as small polarons."}}, "run_times": {"this_property": ["r²SCAN+U single point with band energies, 6 runs (28 atoms, 200 k-points, spin-polarised): from 19 s (bands at 28 k-points) to 96 s (bands at 320 k-points) on 16 vCPUs, summing to 3.7 min.", "BoltzTraP2, band interpolation and Boltzmann transport (28 atoms, 6 bands, 119 irreducible k-points): 4 s on 4 vCPUs (AMD EPYC).", "Together these used 60 vCPU-minutes."]}}